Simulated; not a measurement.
{"formula": "KAgZnBr4", "space_group": "P2_1/m", "property": "electric field gradients and quadrupole couplings", "method": {"name": "r²SCAN+rVV10", "program": "dft", "known_error": "In our tests on 74 crystals, 83 quadrupole couplings of various elements lay typically 10% from the measured ones, and within 25% four times in five, though small ones can be far off."}, "notes": ["The gradients are for atoms at rest. Vzz is the tensor's principal value of largest size. A coupling is the size of eQVzz/h, for the isotope's tabulated quadrupole moment Q (Stone, IAEA, INDC(NDS)-0833, 2021). A site's number counts its element's sites in the structure's order.", "The remaining notes are on the crystal's structure and ground state.", "r²SCAN+rVV10 puts Cu's and Ag's filled d levels too high, so such a compound's gap is typically 1 to 2 eV too narrow, and can close."], "caution": "Some of these results are doubtful; see the notes after them.", "structure": {"cell": {"a": 6.565, "b": 7.326, "c": 8.711, "beta": 105.62}, "sites": [["K", "2e", 0.2269, 0.25, 0.0569], ["Ag", "2e", 0.1988, 0.25, 0.5426], ["Zn", "2e", 0.7785, 0.25, 0.6789], ["Br", "2e", 0.5329, 0.25, 0.4226], ["Br", "2e", 0.62, 0.25, 0.8947], ["Br", "4f", 0.0305, -0.0014, 0.7222]], "relaxed_in": "r²SCAN+rVV10", "starting_structure": "a calculated one from the Alexandria database"}, "values": {"sites": {"K": {"Vzz_1e21_V_per_m2": -0.87, "asymmetry": 0.02, "isotope": "39K", "quadrupole_coupling_size_MHz": 1.27, "highest_NQR_line_MHz": 0.635}, "Ag": {"Vzz_1e21_V_per_m2": -5.86, "asymmetry": 0.7}, "Zn": {"Vzz_1e21_V_per_m2": 1.78, "asymmetry": 0.57, "isotope": "67Zn", "quadrupole_coupling_size_MHz": 5.25, "highest_NQR_line_MHz": 1.49}, "Br1": {"Vzz_1e21_V_per_m2": -22.0, "asymmetry": 0.84, "Vzz_axis": "along b", "isotope": "79Br", "quadrupole_coupling_size_MHz": 164, "highest_NQR_line_MHz": 91.1}, "Br2": {"Vzz_1e21_V_per_m2": 22.5, "asymmetry": 0.03, "Vzz_axis": "towards a neighbouring Zn", "isotope": "79Br", "quadrupole_coupling_size_MHz": 168, "highest_NQR_line_MHz": 83.9}, "Br3": {"Vzz_1e21_V_per_m2": 12.8, "asymmetry": 0.53, "Vzz_axis": "towards a neighbouring Zn", "isotope": "79Br", "quadrupole_coupling_size_MHz": 95.7, "highest_NQR_line_MHz": 50.1}}}, "ground_state": {"method": "r²SCAN+rVV10", "program": "dft", "energy_above_hull_meV_per_atom": 28, "magnetic_order": "none"}, "notes_on_the_results": {"notes": ["By Löwdin's projections, Br1's p orbital along the axis of Vzz holds 1.98 electrons, and the two across it 1.82 each on average; Br2's p orbital along the axis of Vzz holds 1.79 electrons, and the two across it 1.95 each on average; Br3's p orbital along the axis of Vzz holds 1.81 electrons, and the two across it 1.90 each on average. These counts move charge from anions to cations, so they compare only between sites with like neighbours, and to about 0.03 electron. In our tests an imbalance of under 0.2 electron followed the gradient poorly.", "Where the asymmetry is near 1, Vzz's sign and axis say little."]}, "run_times": {"this_property": ["r²SCAN+rVV10 single point with electric field gradients (14 atoms, 96 k-points): 13 s on 16 vCPUs (Intel Xeon).", "r²SCAN+rVV10 single point (14 atoms, 96 k-points): 22 s on 16 vCPUs (Intel Xeon).", "Together these used 9.3 vCPU-minutes."]}}